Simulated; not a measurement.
{"formula": "ZnFe2O4", "space_group": "Fd-3m", "property": "relaxed structure and ground state", "method": {"name": "r²SCAN+D3", "program": "dft", "in_general": "The crystal is relaxed with density functional theory in a plane-wave PAW code, using r²SCAN+D3, with spin. That is r²SCAN, a meta-GGA functional, with the D3(BJ) correction for dispersion forces. DFT starts from a learned potential's guess (PET-MAD or PET-OMat) where that lies near the starting structure, and from the starting structure too where the guess goes far. A few collinear magnetic orders are tried wherever a moment survives, and the relaxation keeps the starting symmetry unless such an order lowers it. All this is at 0 K, for perfectly ordered crystals, without zero-point energy, spin–orbit coupling or a Hubbard U. D3 adds an attraction between pairs of atoms, whose strength goes by their elements and their numbers of neighbours. It is used with Becke–Johnson damping and without its three-body term. D4 has one, but its pair terms differ too, since they depend on charges and have other fitted numbers. In the binding between layers, chains or molecules, that difference outweighed the triples in about half of 38 crystals that we compared. For some elements the pairs' strength can change abruptly with the number of neighbours, which put steps of up to 75 meV per atom in the energies of their measured crystals as we scaled the cells. Such steps turned up with Cr, Mn, Fe, Co, Ni, Ge, Mo, Tc, Ru, Pd, In, Sn, W, Re, Tl and Pb, though seldom with some of them."}, "notes": ["The dispersion term of r²SCAN+D3 can change abruptly with an atom's number of neighbours. As we scaled measured crystals' cells, this put steps of up to 43 meV per atom in the energies of some with Fe. We didn't check this crystal or its elements' references for such a step. One could make its cell and energy wrong."], "structure": {"origin_choice": 2, "cell": {"a": 8.403}, "sites": [["Zn", "8a", 0.125, 0.125, 0.125], ["Fe", "16d", 0.5, 0.5, 0.5], ["O", "32e", 0.2602, 0.2602, 0.2602]], "relaxed_in": "r²SCAN+D3", "starting_structure": "a measured one from the Crystallography Open Database", "before_relaxation": {"space_group": "Fd-3m", "origin_choice": 2, "cell": {"a": 8.441}, "sites": [["Zn", "8a", 0.125, 0.125, 0.125], ["Fe", "16d", 0.5, 0.5, 0.5], ["O", "32e", 0.2605, 0.2605, 0.2605]]}}, "values": {"volume_Å3_per_atom": 10.6, "density_g_per_cm3": 5.4, "formation_energy_eV_per_atom": -1.653, "band_gap_eV": 1.3, "least_direct_gap_eV": 1.3, "magnetic_order": "antiferromagnetic", "net_spin_moment_μB_per_formula_unit": 0.0, "largest_atomic_spin_moment_μB": 3.89}, "measured": ["Measured at an unlisted temperature: a = 8.441 Å (Levy et al., Physics and Chemistry of Minerals, 2000; COD 9006893). The relaxed volume is 1.3% smaller. In the measured cell, the relaxed fractional coordinates put every atom within 0.01 Å of its measured place."], "notes_on_the_results": {"notes": ["Relaxed ZnFe₂O₄: space group Fd-3m, 14 atoms in the primitive cell, 10.60 Å³ per atom, 5.40 g/cm³", "Neighbours: Zn has 4 O at 1.97 Å [ZnO₄ tetrahedron]. Fe has 6 O at 2.02 Å [FeO₆ octahedron, angles 85 to 95°]. O has 1 Zn at 1.97 Å and 3 Fe at 2.02 Å. The shortest Fe–Fe distance is 2.97 Å, Zn–Fe 3.48 Å and Zn–Zn 3.64 Å.", "Formation energy: −1.653 eV per atom, from hcp Zn (space group P6_3/mmc), ferromagnetic bcc Fe (space group Im-3m) and O₂ molecules.", "Magnetism: antiferromagnetic, with no net moment. Spins are opposed in 2/3 of the Fe–Fe pairs at 2.97 Å. The spins form (210) layers 0.9 Å apart, two up and two down. The moments within atomic spheres, whose radii are about 0.4 of each atom's shortest bond and so grow with it, are Fe ±3.89, O ±0.10 μB.", "This is the lowest state found from six collinear starts. On the structure relaxed from parallel spins, rougher runs with fewer k-points give the states these energies in meV per Fe, by the share of Fe–Fe pairs that are opposed: this order (2/3 at 2.98 Å and 1/3 at 5.16 Å), −32; 1/3 at 2.98 Å and 2/3 at 5.16 Å, −26; 2/3 at 2.98 Å and 2/3 at 5.16 Å, −21; half at 2.98 Å and half at 5.16 Å, −16.0; parallel, 0. With each relaxed and with the full k-points, this state lies 36 meV per Fe below parallel spins. The list leaves out the state without moments, which lies at +1449.", "This order strains the crystal by up to 0.4%, which is averaged out in the structure above.", "Band gap (r²SCAN+D3): 1.30 eV, direct. That is in the zone of the magnetic cell, which is twice as large as the crystal's primitive cell and folds its bands."]}, "run_times": {"this_calculation": ["r²SCAN+D3 single point, 11 runs: from 7 s to 54 s (both of those: 14 atoms, 5×5×5 k-mesh, spin-polarised, light settings) on 4 vCPUs (Intel Xeon), summing to 5.2 min.", "r²SCAN+D3 single point (28 atoms, 150 k-points, spin-polarised): 28 s on 16 vCPUs (AMD EPYC).", "r²SCAN+D3 relaxation, 3 runs (14 atoms): from 14 s (7×7×7 k-mesh, 3 steps) to 2.6 min (5×5×5 k-mesh, spin-polarised, 5 steps) on 4 vCPUs (Intel Xeon), summing to 3.2 min.", "r²SCAN+D3 relaxation (28 atoms, 36 k-points, spin-polarised, 6 steps): 89 s on 16 vCPUs (Intel Xeon).", "r²SCAN+D3 single point with band energies, 2 runs (28 atoms, 150 k-points, spin-polarised): 87 s (bands at 64 k-points) and 2.1 min (bands at 14 k-points) on 16 vCPUs (Intel Xeon).", "s-dftd3, D3 dispersion energies at several volumes (14 atoms): 1 s on 4 vCPUs (Intel Xeon).", "Together these used 2.0 vCPU-hours."]}}